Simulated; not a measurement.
{"formula": "Cr5Se8", "space_group": "C2/m", "property": "surface energy and work function", "of": {"face": "(2 0 -1)", "terminations": ["3 Se, with Se at 0.15 Å beneath it as cut", "Cr, with 3 Se at 1.47 Å beneath it as cut"]}, "method": {"name": "r²SCAN on a slab", "program": "dft", "known_error": "In our r²SCAN tests on four faces of Fe and Ni, work functions were 0.25 to 1.0 eV too low, and Fe's mean surface energy matched measurement; other magnets' are untested."}, "notes": ["The slab was started in the crystal's magnetic order, and no other was tried at the face.", "The surface stress is rough: in our test on one face of a metal, it went from 0.8 to 1.9 N/m with the mesh and the thickness.", "The moments are sizes, for each element's outermost atoms, however deep those lie. Each is within a sphere whose radius is about 0.4 of its atom's shortest bond, so a change in that bond at the face changes the value by that alone.", "The cut breaks 6.6 Cr–Se (2.55 to 2.58 Å) bonds per nm², for the two new faces together.", "The slab's two sides differ, so its energy and stress are their means, and any pair of numbers is in the order of the terminations.", "The slab is bare and stoichiometric. A learned potential (PET-OMat) chose its cut and starting positions, from which r²SCAN relaxed it, with its middle held. A reconstruction may have been missed, and no other thickness was tried.", "The remaining notes are on the crystal's structure and ground state.", "Without a U, r²SCAN can turn an insulating sulfide or selenide with moments into a metal, as r²SCAN did GaV₄S₈ in our tests, though most such metals had no gap in HSE06 either.", "r²SCAN can give a metal moments that are too large, or that the real one lacks, and can choose the wrong order.", "r²SCAN's large moments on Cr made several metals' volumes over 5% too large in our tests."], "structure": {"cell": {"a": 11.695, "b": 7.244, "c": 8.51, "beta": 132.38}, "sites": [["Cr", "2a", 0, 0, 0], ["Cr", "4h", 0, 0.2702, 0.5], ["Cr", "4i", 0.2693, 0, 0.0095], ["Se", "4i", 0.0225, 0, 0.3226], ["Se", "4i", 0.4549, 0, 0.6672], ["Se", "8j", 0.2127, 0.241, 0.1694]], "relaxed_in": "r²SCAN", "starting_structure": "a calculated one from the Materials Project", "slab": {"atoms": 26, "thickness_A": 11.7, "surface_cell": {"a": 7.26, "b": 7.26, "gamma": 120.1}}}, "values": {"mean_surface_energy_J_per_m2": 0.51, "work_function_eV": [6.13, 4.16], "mean_tensile_surface_stress_averaged_over_directions_N_per_m": 0.6, "outer_atoms_move_out_from_slab_middle_A": [{"Se": 0.03}, {"Cr": -0.25}], "moment_within_spheres_of_topmost_atoms_μB": [{"Cr": 2.84}, {"Cr": 3.39}], "their_moment_within_spheres_in_the_crystal_μB": [{"Cr": 2.86}, {"Cr": 3.01}]}, "ground_state": {"method": "r²SCAN", "program": "dft", "energy_above_hull_meV_per_atom": 4, "magnetic_order": "ferromagnetic"}, "notes_on_the_results": {"notes": ["Another cut of this face gives 0.48 J/m²."]}, "run_times": {"this_property": ["The learned potential PET-OMat, first guess at the structure, which DFT may not use (13 atoms): 8 s on 4 vCPUs (Intel Xeon).", "The learned potential PET-OMat, screening and relaxations of candidate slabs, 3 runs (at most 96 atoms): from 74 s (1 face) to 3.2 min (14 faces) on 16 vCPUs, summing to 6.0 min.", "r²SCAN relaxation in a fixed cell, 4 runs (spin-polarised, cell with vacuum): from 76 s (26 atoms, 30 k-points, 5 steps) to 2.6 min (52 atoms, 15 k-points, 4 steps) on 16 vCPUs, summing to 7.2 min.", "r²SCAN single point, 8 runs (spin-polarised): from 51 s (13 atoms, 768 k-points) to 4.2 min (26 atoms, 480 k-points) on 16 vCPUs (AMD EPYC), summing to 17 min.", "Together these used 8.0 vCPU-hours.", "These runs were for 4 cuts of its faces together."]}}